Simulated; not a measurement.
{"formula": "Au4GaSn", "space_group": "Cmc2_1", "property": "orbital make-up of the electronic states", "method": {"name": "r²SCAN, with Löwdin's projections of the states", "program": "our DFT code", "known_error": "In our tests on 61 crystals, our DFT code and VASP agreed within 0.05 eV on a centre and 1 point on a share nine times in ten, but another choice of orbitals often changes a share by 10 to 60% of itself, and typically moves a centre by 0.1 eV, or by 0.3 for an early metal's d and 0.7 for a metal's p."}, "notes": ["Our DFT code projects the states on free atoms' orbitals, made orthogonal by Löwdin's method, and our own script averages over energy, so counts and shares are approximate.", "A shell's centre is the mean energy of the middle 80% of its filled states, over all its element's atoms, and its marks are the means around their 10% and 90% points. Its count includes its share of the bonds, so a formally empty shell has one too.", "Energies are from the Fermi level, and states are counted down to −12 eV, or −17 for Ga 4s, Ga 4p, Sn 5s and Sn 5p. A shell may have gaps between its marks, so its centre is a mean and needn't be a level. Weight in a distant band can pull a mark far out, and the centre too.", "Densities of states are of both spins, and are converged to about 5%, except beside narrow peaks and in dips. Those at the Fermi level are averaged over about 0.1 eV, so beside a steep edge they take in its tail.", "The rest of the states lies in shells that aren't named, such as most elements' outer s, or in no orbital, as between the atoms. Most metals' empty p shells aren't projected on, so their neighbours' counts and shares take in part of that weight.", "These states are calculated without spin–orbit coupling, which would split Au 5d and Sn 5p."], "structure": {"cell": {"a": 3.54, "b": 20.244, "c": 6.516}, "sites": [["Au", "4a", 0, 0.0655, 0], ["Au", "4a", 0, 0.1837, 0.4146], ["Au", "4a", 0, 0.3231, 0.57], ["Au", "4a", 0, 0.387, 0.1761], ["Ga", "4a", 0, 0.2181, 0.8031], ["Sn", "4a", 0, 0.4647, 0.8276]], "relaxed_in": "r²SCAN", "starting_structure": "a calculated one, made by putting other elements into a structure from the Materials Project or the Crystallography Open Database and relaxing it with the learned potential PET-OMat"}, "values": {"filled_shells": {"Au 5d": {"electrons_per_atom": 9.7, "centre_eV": -4.74, "lower_mark_eV": -6.3, "upper_mark_eV": -3.1}, "Ga 4s": {"electrons_per_atom": 1.4, "centre_eV": -6.64, "lower_mark_eV": -9.6, "upper_mark_eV": -1.0}, "Ga 4p": {"electrons_per_atom": 2.3, "centre_eV": -4.32, "lower_mark_eV": -7.7, "upper_mark_eV": -0.7}, "Sn 5s": {"electrons_per_atom": 1.7, "centre_eV": -6.97, "lower_mark_eV": -9.8, "upper_mark_eV": -1.4}, "Sn 5p": {"electrons_per_atom": 2.6, "centre_eV": -3.76, "lower_mark_eV": -7.3, "upper_mark_eV": -0.6}}, "states_at_the_fermi_level_per_eV_per_atom": 0.35, "mean_states_per_eV_per_atom_in_ranges_from_the_fermi_level": {"−1.5 to 0 eV": 0.33, "−0.3 to 0 eV": 0.33, "0 to 0.3 eV": 0.35, "0 to 1.5 eV": 0.33}, "shares_at_the_fermi_level_percent": {"Sn 5p": 22, "Au 5d": 18, "Ga 4p": 17, "Ga 4s": 7, "Sn 5s": 5, "the rest": 30}, "states_at_the_fermi_level_per_eV_per_atom_of_its_element": {"Au 5d": 0.094, "Ga 4s": 0.15, "Ga 4p": 0.36, "Sn 5s": 0.11, "Sn 5p": 0.47}}, "ground_state": {"method": "r²SCAN", "program": "our DFT code", "energy_above_hull_meV_per_atom": 53, "magnetic_order": "none"}, "notes_on_the_results": {"notes": ["Within 1.5 eV of the Fermi level the density of states, per eV and atom and averaged over about 0.1 eV, is highest (0.39) at −1.45 eV. Within 1.5 eV of the Fermi level it is lowest (0.29) at −1.05 eV."]}, "run_times": {"this_property": ["Our DFT code, r²SCAN single point with density of states (12 atoms, 600 k-points, 3,610-point k-mesh for the density of states): 1.7 min on 16 vCPUs (AMD EPYC)."]}}